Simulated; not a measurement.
{"formula": "Y2Pt8P", "space_group": "Amm2", "property": "relaxed structure and formation energy", "method": {"name": "r²SCAN", "program": "our DFT code", "known_error": "On alloys and other crystals with few anions or none in our tests, it missed measured formation enthalpies by 0.05 eV per atom and volumes by 1.5% on average. Its competing phases and elements may have used any of our builds. Put on one zero, their energies agreed within 0.13 meV per atom in nine of ten, but about one magnetic run in fifty ended in another state."}, "notes": ["A learned potential took the relaxation's first steps, and DFT finished it. No distortion of lower symmetry was looked for, except any that an order of spins or orbitals brings, so the crystal may be unstable against one.", "The values with spin–orbit coupling rest on a further run, with no atom moved. All the others leave it out. In our tests on six compounds, our DFT code and VASP differed by 0.01 eV per atom on average in the coupling's effect on the formation energy.", "The hull is built from a list of measured and predicted phases of these elements, in the same method. Most of those were relaxed by a learned potential and then loosely by DFT, which in a few left the potential's cell as it was.", "In our tests the cohesive energies of 22 transition metals missed by 0.4 eV per atom on average, and a compound carries its elements' errors in proportion.", "The states at the Fermi level are averaged over about 0.1 eV.", "A label such as Pt1 counts that element's sites, in the structure's order.", "The formation energy is relative to hcp Y (ferromagnetic in r²SCAN, unlike the real metal; the moments lower that metal by about 40 meV per Y atom), fcc Pt and black P (measured enthalpies usually start from red P or else from white P, which lies higher).", "Our list of phases has no other structure of this formula, so none was compared."], "structure": {"cell": {"a": 4.261, "b": 17.185, "c": 5.373}, "sites": [["Y", "4d", 0, 0.1254, 0], ["Pt", "2a", 0, 0, 0.476], ["Pt", "2b", 0.5, 0, 0.8527], ["Pt", "4d", 0, 0.2007, 0.5043], ["Pt", "4e", 0.5, 0.1094, 0.4863], ["Pt", "4e", 0.5, 0.2437, 0.7692], ["P", "2b", 0.5, 0, 0.2575]], "relaxed_in": "r²SCAN", "before_relaxation": {"source": "a calculated one, made by putting other elements into a structure from the Materials Project or the Crystallography Open Database and relaxing it with the learned potential PET-OMat", "space_group": "Amm2", "cell": {"a": 4.273, "b": 17.398, "c": 5.408}, "sites": [["Y", "4d", 0, 0.1261, 0], ["Pt", "2a", 0, 0, 0.4969], ["Pt", "2b", 0.5, 0, 0.8703], ["Pt", "4d", 0, 0.2003, 0.5053], ["Pt", "4e", 0.5, 0.1094, 0.501], ["Pt", "4e", 0.5, 0.246, 0.7664], ["P", "2b", 0.5, 0, 0.276]]}}, "values": {"formation_energy_eV_per_atom": -0.949, "energy_above_hull_meV_per_atom": 0, "cohesive_energy_eV_per_atom": 6.14, "band_gap_eV": 0.0, "states_at_fermi_level_per_eV_per_atom": 0.38, "unenhanced_sommerfeld_coefficient_mJ_per_K2_per_mol_of_atoms": 0.89, "density_g_per_cm3": 14.94, "volume_Å3_per_atom": 17.88, "magnetic_order": "none", "formation_energy_with_spin_orbit_eV_per_atom": -0.917, "band_gap_with_spin_orbit_eV": 0.0, "states_at_fermi_level_with_spin_orbit_per_eV_per_atom": 0.41, "dimensions_of_bonding": 3, "is_polar": true, "nearest_neighbours_Å": {"Pt–P": 2.18, "Pt–Pt": 2.65, "Y–Pt": 2.96}, "neighbours": {"Y": "15 Pt at 2.96 to 3.55 Å and 2 P at 3.33 Å", "Pt1": "2 P at 2.43 Å (122° apart), 6 Pt (4 at 2.84 and 2 at 2.94 Å) and 4 Y (2 at 3.34 and 2 at 3.55 Å) [2 more Pt at 3.45 Å]", "Pt2": "1 P at 2.18 Å, 4 Pt (2 at 2.72 and 2 at 2.94 Å) and 4 Y at 3.13 Å", "Pt3": "8 Pt (6 at 2.65 to 2.67 and 2 at 3.18 Å) and 3 Y (1 at 2.96, 1 at 2.99 and 1 at 3.00 Å)", "Pt4": "1 P at 2.25 Å, 7 Pt at 2.65 to 2.84 Å and 4 Y (2 at 3.38 and 2 at 3.50 Å)", "Pt5": "8 Pt at 2.66 to 2.78 Å and 4 Y (2 at 3.19 and 2 at 3.42 Å) [distorted icosahedron]", "P": "5 Pt (1 at 2.18, 2 at 2.25 and 2 at 2.43 Å) and 4 Y at 3.33 Å"}, "lowest_mixture_of_other_formulas": [{"formula": "YPt5P", "space_group": "P4/mmm", "share_of_atoms": 0.636, "formation_energy_eV_per_atom": -0.867, "structure_is_from": "our own calculations"}, {"formula": "YPt3", "space_group": "Pm-3m", "share_of_atoms": 0.364, "formation_energy_eV_per_atom": -1.057, "structure_is_from": "the Materials Project"}], "energy_above_that_mixture_meV_per_atom": -13}, "notes_on_the_results": {"notes": ["The relaxed crystal is itself among the listed phases, one built by analogy with a form of Ce₂Pt₈P.", "No lower state came from starting with parallel spins."]}, "run_times": {"relaxation_and_ground_state": ["The learned potential PET-MAD, first guess at the structure, which DFT may not use (11 atoms): 12 s on 4 vCPUs (AMD EPYC).", "Our DFT code, r²SCAN single point, 5 runs (11 atoms): from 13 s (168 k-points, light settings) to 37 s (432 k-points) on 4 vCPUs (AMD EPYC), summing to 1.8 min.", "Our DFT code, r²SCAN relaxation (11 atoms, 224 k-points, 6 steps): 20 s on 16 vCPUs (AMD EPYC).", "Our DFT code, r²SCAN single point with band energies (11 atoms, 240 k-points, bands at 202 k-points): 22 s on 16 vCPUs (AMD EPYC).", "Our DFT code, r²SCAN single point with density of states (11 atoms, 96 k-points, 768-point k-mesh for the density of states): 18 s on 16 vCPUs (AMD EPYC).", "Our DFT code, r²SCAN+SOC single point with density of states (11 atoms, 96 k-points, 768-point k-mesh for the density of states): 47 s on 16 vCPUs (AMD EPYC).", "Together these used 37 vCPU-minutes."]}}